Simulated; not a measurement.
{"formula": "SrEr2O4", "space_group": "Pnma", "property": "surface energy and band edges", "of": {"face": "(1 0 1)", "terminations": ["O, with O at 0.25 Å, Er at 0.35 Å, O at 0.68 Å and SrO at 1.01 Å beneath it as cut", "O, with Er at 1.49 Å beneath it as cut"]}, "method": {"name": "r²SCAN on a slab", "program": "our DFT code"}, "notes": ["The cut isn't flat, but goes round some atoms.", "The cut breaks 15.4 Sr–O (2.59 to 2.84 Å) and 7.7 Er–O (2.22 to 2.24 Å) bonds per nm², for the two new faces together.", "The slab's two sides differ, so its energy and stress are their means, and any pair of numbers is in the order of the terminations.", "The slab is bare and stoichiometric. A learned potential (PET-OMat) chose its cut.", "The remaining notes are on the crystal's structure and ground state.", "Er is calculated as trivalent, with its 4f electrons held in the core, so their moment and levels are left out. Its PAW file is pslibrary's, regenerated with an added f projector that was set by agreement with VASP.", "The gap in r²SCAN is usually too narrow, but the 4f levels that are left out, above all Pr's and Tb's, can really lie inside a wide gap, and make the real one narrower still."], "caution": "Some of these results are doubtful; see the notes after them.", "values": {"mean_surface_energy_J_per_m2": null, "ionisation_energy_eV": null, "electron_affinity_eV": null}, "structure": {"cell": {"a": 9.999, "b": 3.366, "c": 11.805}, "sites": [["Sr", "4c", 0.247, 0.25, 0.1502], ["Er", "4c", 0.0756, 0.25, 0.388], ["Er", "4c", 0.0777, 0.25, 0.8903], ["O", "4c", 0.0746, 0.25, 0.5768], ["O", "4c", 0.2893, 0.25, 0.828], ["O", "4c", 0.3762, 0.25, 0.52], ["O", "4c", 0.4837, 0.25, 0.2835]], "relaxed_in": "r²SCAN", "starting_structure": "a calculated one from the Materials Project", "slab": {"atoms": 84, "thickness_A": 22.9, "surface_cell": {"a": 3.37, "b": 15.47, "gamma": 90.0}}}, "ground_state": {"method": "r²SCAN", "program": "our DFT code", "energy_above_hull_meV_per_atom": 0, "magnetic_order_without_4f_moments": "none"}, "notes_on_the_results": {"notes": ["As cut, the slab has an electric field inside, from a polar cut or from charge that passes between its sides, and it wasn't relaxed. Another termination of this face needn't have one. Such a field tilts a slab's levels, and makes its energy depend on its thickness. So its figures are unreliable, and none is given as a value."], "on_the_method": {"known_error": "None applies, since it gives no value."}}, "run_times": {"this_property": ["The learned potential PET-OMat, first guess at the structure, which DFT may not use (28 atoms): 8 s on 4 vCPUs (Intel Xeon).", "The learned potential PET-OMat, screening and relaxations of candidate slabs, 4 runs: from 2.1 min (at most 128 atoms, 1 face) to 11 min (at most 128 atoms, 13 faces) on 16 vCPUs, summing to 19 min.", "Our DFT code, r²SCAN relaxation in a fixed cell (28 atoms, 10 k-points, cell with vacuum, 7 steps): 75 s on 4 vCPUs (Intel Xeon 6975P-C).", "Our DFT code, r²SCAN relaxation in a fixed cell, 4 runs (cell with vacuum): from 86 s (56 atoms, 10 k-points, 15 steps) to 3.8 min (168 atoms, 6 k-points, 7 steps) on 16 vCPUs, summing to 8.6 min.", "Our DFT code, r²SCAN single point, 6 runs: from 24 s (28 atoms, 48 k-points) to 5.2 min (112 atoms, 6 k-points, cell with vacuum) on 4 vCPUs, summing to 9.8 min.", "Our DFT code, r²SCAN single point, 7 runs: from 22 s (56 atoms, 18 k-points, cell with vacuum) to 6.1 min (84 atoms, 68 k-points, cell with vacuum) on 16 vCPUs, summing to 11 min.", "Our DFT code, r²SCAN single point with band energies, 2 runs (cell with vacuum): 43 s (56 atoms, 18 k-points, bands at 23 k-points) and 3.6 min (168 atoms, 6 k-points, bands at 14 k-points) on 16 vCPUs (AMD EPYC).", "Our DFT code, r²SCAN single point with band energies, 2 runs (28 atoms, bands at 1 k-point): 32 s (12 k-points) and 39 s (24 k-points) on 4 vCPUs (Intel Xeon).", "Our DFT code, HSE06 single point, 2 runs (28 atoms): 1.7 min (12 k-points) and 4.8 min (8 k-points, cell with vacuum) on 16 vCPUs.", "Our DFT code, HSE06 single point (112 atoms, 4 k-points, cell with vacuum): 3.3 h on 32 vCPUs (Intel Xeon).", "Together these used 121 vCPU-hours.", "These runs were for 4 cuts of its faces together."]}}